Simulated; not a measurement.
{"formula": "RbScSe2", "space_group": "P6_3/mmc", "property": "orbital make-up of the electronic states", "method": {"name": "r²SCAN+rVV10, with Löwdin's projections of the states", "program": "our DFT code", "known_error": "In our tests on 61 crystals, our DFT code and VASP agreed within 0.05 eV on a centre and 1 point on a share nine times in ten, but another choice of orbitals often changes a share by 10 to 60% of itself, and typically moves a centre by 0.1 eV, or by 0.3 for an early metal's d and 0.7 for a metal's p."}, "notes": ["Our DFT code projects the states on free atoms' orbitals, made orthogonal by Löwdin's method, and our own script averages over energy, so counts and shares are approximate.", "A shell's centre is the mean energy of the middle 80% of its filled states, over all its element's atoms, and its marks are the means around their 10% and 90% points. Its count includes its share of the bonds, so a formally empty shell has one too.", "Energies are from the valence-band top, and states are counted down to −17 eV. A shell may have gaps between its marks, so its centre is a mean and needn't be a level. Weight in a distant band can pull a mark far out, and the centre too.", "The shares of the highest filled and the lowest empty state are means over any states that are degenerate with them. Those within 0.3 eV can differ, since a flatter band nearby can outweigh that state.", "The rest of the states lies in shells that aren't named, such as most elements' outer s, or in no orbital, as between the atoms. Most metals' empty p shells aren't projected on, so their neighbours' counts and shares take in part of that weight.", "The d shell of Sc is wide enough to take in part of the neighbours' states, so its weight in the filled states can be too high.", "These states are calculated without spin–orbit coupling, which would split Rb 4p and Se 4p.", "The remaining notes are on the crystal's structure and ground state.", "The gap in r²SCAN+rVV10 is typically 20 to 30% too narrow, by our tests."], "values": {"filled_shells": {"Rb 4p": {"electrons_per_atom": 6.0, "centre_eV": -10.96, "lower_mark_eV": -11.6, "upper_mark_eV": -10.7}, "Sc 3d": {"electrons_per_atom": 1.6, "centre_eV": null, "lower_mark_eV": null, "upper_mark_eV": -1.2}, "Se 4p": {"electrons_per_atom": 5.0, "centre_eV": -1.89, "lower_mark_eV": -3.1, "upper_mark_eV": -0.7}}, "shares_within_0.3_eV_of_the_valence_band_top_percent": {"Se 4p": 95, "Sc 3d": 4, "the rest": 2}, "shares_within_0.3_eV_of_the_conduction_band_bottom_percent": {"Sc 3d": 81, "Se 4p": 6, "the rest": 14}, "shares_of_the_highest_filled_state_percent": {"Se 4p": 99, "the rest": 1}, "shares_of_the_lowest_empty_state_percent": {"Sc 3d": 79, "Se 4p": 4, "the rest": 17}}, "structure": {"cell": {"a": 3.993, "c": 15.685}, "sites": [["Rb", "2c", "1/3", "2/3", 0.25], ["Sc", "2a", 0, 0, 0], ["Se", "4f", "1/3", "2/3", 0.594]], "relaxed_in": "r²SCAN+rVV10", "starting_structure": "a calculated one from the Alexandria database"}, "ground_state": {"method": "r²SCAN+rVV10", "program": "our DFT code", "energy_above_hull_meV_per_atom": 0, "magnetic_order": "none"}, "notes_on_the_results": {"notes": ["Part of Sc 3d lies far down, among the s bands, which pull its lower mark down to −7.8 eV, and can pull its centre too, which comes out at −2.12 eV, so neither is given as a value.", "The highest energy at which Rb 4p holds most of the states is −10.45 eV, and the next band begins 6.65 eV above that."]}, "run_times": {"this_property": ["Our DFT code, r²SCAN+rVV10 single point with density of states (8 atoms, 147 k-points, 1,024-point k-mesh for the density of states): 16 s on 16 vCPUs (Intel Xeon)."]}}